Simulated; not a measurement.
{"step": "SiHCH3* → SiCH3* + H*", "face": "δ-Ni₂Si(100)", "about": "Part of a network of reactions for the thermal atomic layer deposition of Ni2Si on itself. The slab was cut from the crystal at rev-vdW-DF2's lattice (a = 5.016, b = 3.715, c = 7.040 Å), and is 6.9 Å thick, with its lowest 44% of atoms held and Ni outermost. In rev-vdW-DF2 it had the lowest surface energy, by only 1 to 3%, of 57 endings of 9 low-index faces that aren't polar, each in its smallest cell, at chemical potentials midway between those of the film's equilibria with its two neighbouring solids. In rev-vdW-DF2's tests of this slab with Cl, CO and an adatom, a finer k-mesh than the energies' moved an energy of adsorption by up to 0.007 eV (0.5%), a wider cell (where the site was the same) by 0.009 eV (0.7%), and more held layers by 0.07 eV (5.0%), where the percentages are of those energies' mean size. The film is taken to be this form of the crystal, though it may grow in another, or be amorphous.", "method": "Plane-wave PAW DFT in our DFT code. rev-vdW-DF2 made the structures and vibrations, from starts that learned potentials proposed, and r²SCAN+rVV10, optB88-vdW and RPBE are single points on those structures. optB88-vdW is close kin to rev-vdW-DF2, so their agreement shows little, and RPBE has no dispersion, so it binds large fragments too weakly. A star marks what is adsorbed. Each fragment is alone in its cell on a clean face, where a film that grows is crowded and rough. Energies are electronic, with no zero-point energy unless they say so. The slab is Ni48Si24, with its lowest 32 atoms held, in a cell of 1.05 nm² by 22.5 Å, with a dipole correction. Its k-mesh is 2×2 shifted for structures and 3×3 for energies, which are extrapolated from a Gaussian smearing of 0.2 eV. Each energy had a search for lower electronic states. rev-vdW-DF2's also tested for a magnet, and the other methods have spin only where it found one. Wavenumbers are with the slab held still, so by the reduced mass the stretch of a bond to one of its atoms is too low, by up to about half where that atom is much the lighter. Reactants and products are each at their lowest found, and apart, from runs that aren't among those timed here. Atoms count as bonded within 1.22 times the sum of their covalent radii plus 0.1 Å, and hollows of different stacking aren't told apart.", "search": "The learned potential PET-MAD began 18 scans and 40 guesses with the bonds half made, and refined the lowest, which it also tried at 24 other places. Another learned potential climbed from 32 copies of the lowest tops. DFT tried 4 of the lowest paths, and a lower one may exist. Moves between sites and conformers are taken to be faster than the step. One calculator jumped between all these structures, which is the likely cause of any warning on its trajectory's energy.", "known_errors": ["Against 15 barriers of small molecules on Ru, Rh, Ir and NiAl, derived from measurements (three are those of functionals that match molecular beams, one of them RPBE), the mean absolute error was 0.41 eV (46% of the mean size) in rev-vdW-DF2, 0.50 (55%) in r²SCAN+rVV10, 0.35 (39%) in optB88-vdW and 0.16 (18%) in RPBE. On average rev-vdW-DF2 put the 7 from the gas 0.56 eV (77%) too low, the 5 splittings on the surface 0.29 eV (31%) too low and the 3 recombinations 0.28 eV (22%) too high. In rev-vdW-DF2, 29 differences between them of over 0.2 eV (0.87 on average) were 58% off, and 86% had the right sign. So rev-vdW-DF2 missed our pass mark (0.2 eV and 25%, with differences under 50% off and 85% right in sign). RPBE met it. Trends between faces are barely tested. No measured case had a halogen, a precursor or a large ligand, or was on Mo or a silicide.", "A random 162 steps were searched again on PET-MAD alone, about three times as hard and from another seed. In rev-vdW-DF2 its top was over 0.1 eV lower (about 14% of a typical barrier) in 24, and that much higher in 11. Only 10 of the lower ones were converged saddles that lead to the products, and those were at most 0.5 eV lower.", "As a test of the program alone, VASP made r²SCAN+rVV10 single points on the same structures for 1099 steps of smaller fragments without spin. Its barriers differed from our DFT code's by a mean 0.004 eV (0.6% of their mean size), and by at most 0.03."], "outcome": "The top is a saddle that was converged on DFT's forces, with a negative curvature along its mode. DFT relaxations from its two sides gave the structures before and after it. Those could stop at 0.05 eV/Å, so either may be a shelf and no true minimum.", "top_above_the_reactants_eV": {"rev-vdW-DF2": 0.3, "r²SCAN+rVV10": 0.33, "optB88-vdW": 0.33, "RPBE": 0.27, "range": "0.06 eV, 20% of their mean size (0.03 eV without RPBE)"}, "reaction_energy_eV": {"rev-vdW-DF2": 0.05, "r²SCAN+rVV10": 0.06, "optB88-vdW": 0.08, "RPBE": -0.04, "range": "0.12 eV, of values near zero (0.03 eV without RPBE)", "signs": "differ, but only by RPBE's"}, "rates": {"about": "By transition-state theory, at kT/h over the highest in free energy of the top and the two sides, with no tunnelling, diffusion or count of equivalent paths. Where two fragments meet, a constant is per site, and is to be multiplied by both coverages. The adsorbate's atoms vibrate harmonically on a rigid slab, with imaginary modes and those under 50 cm⁻¹ raised to that, which understates the entropy of what is loosely bound.", "°C": [200, 300, 400], "forward": {"rev-vdW-DF2_zero_point_change_to_the_top_eV": -0.07, "rev-vdW-DF2_prefactor_over_the_top_at_300_°C_per_s": "1.6e+13", "log10_rate_constant_per_s": {"rev-vdW-DF2": [10.7, 11.2, 11.6], "r²SCAN+rVV10": [10.3, 10.9, 11.3], "optB88-vdW": [10.4, 10.9, 11.3], "RPBE": [11.0, 11.5, 11.8], "range": [0.7, 0.6, 0.5], "range_without_RPBE": [0.4, 0.3, 0.3]}}, "backward": {"rev-vdW-DF2_zero_point_change_to_the_top_eV": -0.05, "rev-vdW-DF2_prefactor_over_the_top_at_300_°C_per_s": "1.7e+13", "log10_rate_constant_per_s": {"rev-vdW-DF2": [11.0, 11.5, 11.8], "r²SCAN+rVV10": [10.7, 11.2, 11.6], "optB88-vdW": [11.0, 11.4, 11.8], "RPBE": [10.4, 10.9, 11.3], "range": [0.6, 0.6, 0.5], "range_without_RPBE": [0.3, 0.3, 0.2]}}}, "in_rev-vdW-DF2": {"apart": {"SiHCH3*": "Si to 3 Ni and 1 Si; H to 1 Ni", "SiCH3*": "Si to 4 Ni and 3 Si", "H*": "H to 2 Ni"}, "along_the_path": {"before": {"eV_against_the_top_on_the_structures_mesh": -0.3, "parting_Si5–H6_Å": 1.69, "bonded": "Si to 3 Ni and 1 Si; H to 1 Ni"}, "top": {"eV_against_the_top_on_the_structures_mesh": 0.0, "parting_Si5–H6_Å": 2.33, "bonded": "Si to 3 Ni and 1 Si; H to 1 Ni"}, "after": {"eV_against_the_top_on_the_structures_mesh": -0.07, "parting_Si5–H6_Å": 2.88, "bonded": "Si to 3 Ni and 1 Si; H to 2 Ni"}}, "at_the_top": {"bonds_to_the_slab_Å": {"Si5–Ni(s)": [2.2, 2.21, 2.51], "Si5–Si(s)": [2.81], "H6–Ni(s)": [1.54]}, "own_bonds_Å": {"C1–H2": 1.1, "C1–H3": 1.1, "C1–H4": 1.1, "C1–Si5": 1.89}, "bader_charge_e": 0.41, "bader_charges_e": {"C1": -0.72, "H2": 0.04, "H3": 0.04, "H4": 0.03, "Si5": 1.21, "H6": -0.19}, "work_function_eV": {"clean": 4.95, "with_it": 4.62}, "d_band_centre_of_the_bonded_atoms_when_clean_eV": -1.52, "largest_move_of_a_slab_atom_Å": 0.32, "wavenumbers_cm-1": "513i 58 96 109 159 235 297 381 666 691 747 1202 1377 1394 1683 2929 3010 3043", "structure_Å": "C1 0.00 0.00 2.71; H2 0.82 -0.44 3.30; H3 -0.70 -0.81 2.42; H4 -0.55 0.74 3.31; Si5 0.66 0.76 1.12; H6 2.98 0.92 1.13; Ni(s) 0.40 0.46 -1.36; Si(s) 1.95 2.17 -0.94; Ni(s) 2.43 -0.02 0.06; Ni(s) -0.23 2.43 -0.01"}}, "run_times": ["a search for a fragment's poses with the learned potential PET-MAD (78 atoms): 192 s on 16 vCPUs (Intel Xeon).", "a search for a step's saddles with the learned potential PET-MAD (78 atoms): 1,292 s on 16 vCPUs (Intel Xeon).", "rev-vdW-DF2 search for a saddle and its ends in our DFT code, with the learned potential PET-MAD choosing the steps, 2 runs (78 atoms): 188 to 603 s each on 16 vCPUs (AMD EPYC).", "rev-vdW-DF2 relaxation of a slab in our DFT code (72 atoms): 23 s on 16 vCPUs (AMD EPYC).", "rev-vdW-DF2 single point on a slab in our DFT code, with a search for lower electronic states, 3 runs (72 to 78 atoms): 21 to 335 s each on 16 vCPUs (AMD EPYC).", "r²SCAN+rVV10 single point on a slab in our DFT code, with a search for lower electronic states, 2 runs (72 to 78 atoms): 89 to 137 s each on 16 vCPUs (AMD EPYC).", "optB88-vdW single point on a slab in our DFT code, with a search for lower electronic states, 2 runs (72 to 78 atoms): 32 to 62 s each on 16 vCPUs (AMD EPYC).", "RPBE single point on a slab in our DFT code, with a search for lower electronic states, 2 runs (72 to 78 atoms): 26 to 60 s each on 16 vCPUs (AMD EPYC, Intel Xeon).", "searches for saddles and their ends with a learned potential, and not DFT (78 atoms): 29 s on one shared H100.", "rev-vdW-DF2 force constants of an adsorbate by finite differences in our DFT code (78 atoms): 532 s on 16 vCPUs (AMD EPYC)."]}